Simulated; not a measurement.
{"formula": "BaHf(PO4)2", "space_group": "P-3m1", "property": "point defect", "of": {"defect": "Hf vacancy"}, "method": {"name": "r²SCAN supercell at one k-point, searched from several starting structures in PBEsol, corrected for its size, and set against HSE06's band edges", "program": "VASP 6.6.1, with our DFT code for the band edges and the permittivity, and pydefect 0.10.1 for the correction"}, "notes": ["Charges from +4 to −4 were calculated, in a supercell of 96 atoms whose images lie 10.5 Å apart. There, at one mean-value k-point, away from Γ, VASP relaxed 48 defect structures with PBEsol, and then, with r²SCAN, the best at each charge that the defect held. A relaxation stops, often at its first step in the second functional, once it is predicted to gain under 4 meV more in the first or 8 meV in the second, and that gain is counted. One that runs out of steps may have up to 50 meV left. The size correction (after Kumagai and Oba) uses a static permittivity of 8.9 to 13.9 by axis.", "The band edges are HSE06's, by our DFT code, 6.3 eV apart. Aligned by the mean electrostatic potential, HSE06's valence-band top lies 0.80 eV below r²SCAN's, and its conduction-band bottom 0.38 eV above r²SCAN's, whose gap is 5.08 eV with the supercell's settings. These values leave out spin–orbit coupling, which narrows the ground state's gap by 0.02 eV. Unless it is said below, a deep level stays put while those edges move, so its depth changes by that edge's shift.", "Each charge's spin was chosen at a k-point that splits degenerate levels, and in PBEsol unless another came close there, so a higher one may be the true one. Only the nearest neighbours are listed, so longer bonds may be left out.", "The remaining notes are on the crystal's structure and ground state.", "The gap in r²SCAN is typically 20 to 30% too narrow, by our tests."], "caution": "Some of these results are doubtful; see the notes after them.", "values": {"stable_charges": null, "transition_levels": null, "formation_energy_with_fermi_level_at_valence_band_top_eV": null, "formation_energy_with_fermi_level_in_mid_gap_eV": null}, "structure": {"cell": {"a": 5.263, "c": 7.517}, "sites": [["Ba", "1a", 0, 0, 0], ["Hf", "1b", 0, 0, 0.5], ["P", "2d", "1/3", "2/3", 0.256], ["O", "2d", "1/3", "2/3", 0.0559], ["O", "6i", 0.1752, 0.8248, 0.3292]], "relaxed_in": "r²SCAN", "starting_structure": "a calculated one from the Materials Cloud three-dimensional crystals database, as copied in the data set Massive Atomic Diversity"}, "ground_state": {"method": "r²SCAN", "program": "our DFT code", "energy_above_hull_meV_per_atom": 8, "magnetic_order": "none"}, "notes_on_the_results": {"notes": ["The perfect crystal gains by a distortion that a defect or a carrier set off in another calculation, so it is probably unstable at 0 K, and these numbers are for the undistorted form.", "The defect's levels aren't settled, since at a charge of +1 a run didn't finish or didn't settle, and at a charge of +4, +2 and −2 the whole cell rearranged. Started from the same rearrangement, the perfect supercell gains nothing that matters in PBEsol, so the rearrangement is the defect's own, and reaches too far for this cell.", "The study goes on without counting those runs of the defect, so none of the numbers below is settled. As the Fermi level rises through the gap, the defect's charge goes from +4 to +3, then +1, then −1, then −2, then −3, then −4. (+4/+3) lies 1.20 eV above the valence-band top and 5.07 eV below the conduction-band bottom. (+3/+1) lies 1.41 eV above the valence-band top and 4.86 eV below the conduction-band bottom. It takes more than one electron at once, but there the charge +2 lies 0.09 eV higher, so near that a negative U isn't shown. (+1/−1) lies 1.45 eV above the valence-band top and 4.81 eV below the conduction-band bottom. It takes more than one electron at once (negative U), and there the charge 0 lies 0.15 eV higher. (−1/−2) lies 2.24 eV above the valence-band top and 4.02 eV below the conduction-band bottom. (−2/−3) lies 2.43 eV above the valence-band top and 3.83 eV below the conduction-band bottom. (−3/−4) lies 2.78 eV above the valence-band top and 3.48 eV below the conduction-band bottom.", "At a charge of −4, its 6 nearest O (at first 2.05 Å away) move about 0.25 Å outwards. At a charge of −3, with one unpaired electron, its 6 nearest O (at first 2.05 Å away) move about 0.25 Å outwards. At a charge of −2, its 6 nearest O (at first 2.05 Å away) move by 0.1 to 0.6 Å outwards. At a charge of −1, with one unpaired electron, its 6 nearest O (at first 2.05 Å away) move by 0.1 to 0.6 Å outwards. At a charge of +1, with five unpaired electrons, one O atom nearby moves 1.0 Å away from the site, and then has 1 P at 1.50 Å, while 7 other O atoms move 0.6 to 0.9 Å.", "Formation energy, not settled: 5.51 eV with the Fermi level in mid-gap (3.66 eV at the valence-band top and −7.02 eV at the conduction-band bottom), under the conditions of growth that favour the defect most, with a chemical potential, counted from the element at 0 K, of −9.86 eV for Hf, in equilibrium with O₂ gas at 1000 K and 1 bar, solid BaHf₄(PO₄)₆ (structure by analogy) and solid Ba₂P₂O₇ from the Materials Project. Under the conditions that favour it least, it costs 5.70 eV more. Where the energy is below zero, the defect would form until it had moved the Fermi level.", "At a charge of −3 the defect can capture an electron from the conduction-band bottom, which frees 3.48 eV. Its luminescence isn't settled, since its levels aren't, so these numbers are only for information. The atoms then move, by 1.5 amu^½ Å in mass-weighted distance, and give 0.46 eV to phonons, so the emission peaks at 3.02 eV. Of that relaxation, 0.29 eV is the correction for the cell's size, mostly for the ions' polarisation beyond it. The motion and its forces are only those within the cell. By the forces that set off that motion, the phonons' mean energy is 88 meV, and so the Huang–Rhys factor is 5.3. That makes the band 0.48 eV wide at half its height in the cold, and 0.49 eV at 300 K. The two states' parabolas cross 4.9 eV up, which is the classical barrier to capture without light. Any error in HSE06's gap passes into these energies.", "At a charge of +4, +2, +1, 0, −1 and −2 at least one starting structure didn't settle, or rearranged the whole cell, and is left out. At a charge of −2 or above, the vacancy's holes can bond the anions around it in many ways. So further starting structures brought those anions together, or moved one towards the empty site. The most promising new structures, if any, were also relaxed in r²SCAN, and count where it finds them clearly lower. A still lower one isn't ruled out. The spin isn't settled, since with four unpaired electrons the charge of +4 lies only about 0.04 eV higher than with two. Not every starting structure settled in the search for a distortion that traps a hole at a charge of −4, so a lower state at a charge of −3 may have been missed.", "These further numbers aren't settled. States at a charge of +2 and −2 aren't counted, since the whole cell rearranged. If they are counted, then by r²SCAN's own states, at +4, +3, +2, +1, 0, −1, −2, −3 and −4, (+3/−2) lies 1.36 eV above the valence-band top, (−2/−4) lies 3.07 eV below the conduction-band bottom and the uncounted state at a charge of +2 misses being stable by 0.12 eV. The formation energy in mid-gap is then 5.39 eV, under the conditions of growth that favour the defect most. At a charge of −3 the search for a trapped hole found one that is bound by 3.87 eV, but without the hole that structure relaxes in PBEsol to 0.46 eV below the counted one at −4. The distortion that traps the hole costs 1.27 eV, so that its light would peak at 1.12 eV.", "The remaining notes are on the crystal's structure and ground state.", "The crystal lies 8 meV per atom above another structure of this formula, one from the Materials Project in space group C2/m."], "on_the_method": {"known_error": "This sort of defect wasn't checked systematically, but donors' levels deeper than 0.1 eV were 0.4 eV from measured ones on average, and anion vacancies' 0.6 eV; formation energies were 0.5 eV off for Schottky and Frenkel pairs, nearly all in halides, and a like calculation of neutral oxygen vacancies was 0.8 eV off."}}, "run_times": {"this_property": ["Our DFT code, r²SCAN single point (12 atoms, 75 k-points): 4 s on 4 vCPUs (AMD EPYC).", "Our DFT code, HSE06 single point with band energies (12 atoms, 36 k-points, bands at 1 k-point): 23 s on 16 vCPUs (AMD EPYC).", "Our DFT code, r²SCAN single point with band energies (12 atoms, 144 k-points, bands at 4 k-points): 5 s on 4 vCPUs (AMD EPYC).", "Our DFT code, r²SCAN DFPT Γ-point phonons, permittivity and Born charges with their ground state (12 atoms, 75 k-points, further k-points of its own for the field's response): 17 s on 16 vCPUs (AMD EPYC).", "pydefect, finite-size charge corrections, 62 runs: 2 to 11 s each on 4 vCPUs, summing to 3.2 min.", "Its runs, timed or not, include those on the perfect crystal, and any on an element, but not those behind its hull of competing phases."]}}